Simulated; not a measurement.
{"property": "adsorption energy", "adsorbate": "SiMeCl3", "adsorbate_name": "trichloro(methyl)silane", "adsorbate_formula": "CH3Cl3Si", "surface": "TiN(111), with a full layer of NH in the places of the next N", "series": ["Adsorption of the methylchlorosilanes on TiN(111), with a full layer of NH in the places of the next N, changing the number of Cl"], "definition": "The energy of the slab with one adsorbate, less those of the relaxed clean slab and the free adsorbate, so that a negative one means binding. It has no zero-point, thermal or spin–orbit term.", "method": "Plane-wave PAW DFT, with a dipole correction and Gaussian smearing of 0.2 eV, extrapolated to none. r²SCAN+rVV10 relaxed the slabs at a cutoff of 570 eV with a shifted 2×2 mesh, and their energies are single points with a shifted 3×3 mesh. rev-vdW-DF2 and vdW-DF2 each relaxed the lowest structure and its references again, with no search of its own (so a looser form may be lower in it) and with the slab scaled to its own lattice, at 510 eV (570 for vdW-DF2). The free adsorbate is in a box, at Γ with 0.01 eV of smearing. The DFT code's cutoffs are the middle of a smooth edge, and its single points have its search for lower electronic states. The slab's runs have no spin.", "slab": "The slab was cut from the bulk crystal, with 7 atomic layers, of which 4 are Ti. The lowest 3 are held at the bulk's places. A held layer of O covers its back. Its cell has 48 Ti, 48 N, 12 H and 12 O, and one adsorbate on one side, which is 1.08 per nm².", "search": "The learned potential PET-MAD with D3 and another learned potential proposed poses from 240 starts and 48 further moves. DFT took a few steps in 10 trials, and went on to relax 4. The search was for the whole molecule, and didn't look for its reactions, whose products may lie much lower. Starts were put in contact, so a barrier may lie between the gas and a structure here.", "known_errors": "This sort of face wasn't checked against measurements. On others r²SCAN+rVV10 mostly bound small adsorbates too strongly, with mean errors of 23% for atoms, radicals and CO on bare metals, 31% for other molecules there and 41% on bare conducting compounds. Against the RPA on its own structures, on Cu, Ru, Mo and TiN, r²SCAN+rVV10 bound molecules more strongly by 0.42 eV on average (44%, in 38 cases), and atoms and radicals by 0.45 eV (12%, in 17). rev-vdW-DF2 did so by 21% and 13%. In 70 random cases, two searches that were at least as thorough as this one differed by over 0.05 eV in five (by up to 1.2 eV, or about 50%), and in a sixth only one of them found a minimum with the molecule whole. So a lower structure is missed in a few per cent or more. In 25 cases, 1.3 to 2 times the area moved the energy by 0.02 eV on average (1%), and 0.19 at most. On ten metallic faces two more held layers moved CO's and O's energies by 0.06 eV on average (2%), and by 0.13 at most.", "notes": ["The full, ordered layer is an idealised ending."], "adsorption_energy_eV": {"r²SCAN+rVV10": -0.46, "rev-vdW-DF2": -0.4, "vdW-DF2": -0.42}, "agreement": "The 3 functionals agree on the sign. They span 0.06 eV, or 13% of r²SCAN+rVV10's value.", "in_r²SCAN+rVV10": {"geometry": {"about": "A bond here is a distance within 0.4 Å of the sum of two covalent radii, or 0.3 Å with H.", "binding": "No atom of it is within bonding distance of the surface, and it has no ordinary hydrogen bond.", "pair_that_comes_nearest_to_a_bond_ang": {"adsorbate H to surface H": 2.1}, "height_of_its_lowest_C_over_the_outermost_N_ang": 3.13, "its_most_changed_bonds_free_and_adsorbed_ang": {"Si–Cl": [[2.04, 2.046], [2.04, 2.046], [2.039, 2.038]], "Si–C": [[1.838, 1.833]], "C–H": [[1.091, 1.094], [1.091, 1.092], [1.091, 1.092]]}, "largest_move_in_the_slab_but_for_H_ang": {"Ti": 0.02}, "shortest_distance_to_its_periodic_images_ang": 6.67}, "parts_of_the_energy_eV": {"straining_the_slab": 0.03, "straining_the_adsorbate": 0.0, "joining_the_two_in_those_shapes": -0.49}, "rVV10's_term_within_the_whole_eV": -0.34, "bader_charges_e": {"net_on_the_adsorbate's_atoms": -0.01}, "dipole_of_the_free_adsorbate_debye": 1.95, "work_function_clean_and_covered_eV": [2.49, 2.84], "other_relaxed_structures": [{"binding": "No atom of it is within bonding distance of the surface, and it has no ordinary hydrogen bond.", "energy_from_the_same_zero_eV": -0.43}], "structure": {"about": "In Å, from the slab's nearest atom, with z along the outward normal.", "cell_ang": [[10.347, 0.0, 0.0], [-5.174, 8.961, 0.0], [0.0, 0.0, 31.0]], "adsorbate": ["Si 3.39 -0.02 2.90", "C 1.73 0.00 2.12", "H 1.16 -0.88 2.43", "H 1.83 0.00 1.04", "H 1.18 0.90 2.43", "Cl 3.26 -0.01 4.94", "Cl 4.47 1.63 2.34", "Cl 4.44 -1.68 2.34"], "nearest_atoms_of_the_slab": ["H 0.00 0.00 0.00", "H 2.78 -1.63 0.00", "H 2.78 1.62 0.00", "N 0.11 0.01 -1.01", "N 2.71 -1.49 -1.01", "N 2.71 1.51 -1.01", "H 5.29 -2.99 0.00", "H 5.29 2.99 0.00", "H 5.33 0.00 0.01", "H 0.11 3.00 0.01", "H 0.11 -3.00 0.01", "Ti 0.99 -1.48 -2.06", "Ti 0.99 1.50 -2.06", "Ti 3.57 0.01 -2.06", "N 5.30 -2.98 -1.01", "N 5.30 3.00 -1.01", "N 5.30 0.01 -1.00"]}}, "as_the_other_functionals_relaxed_it": {"rev-vdW-DF2": {"lattice_longer_by_percent": 0.1, "distance_from_its_H_to_H_ang": 2.11}, "vdW-DF2": {"lattice_longer_by_percent": 2.5, "distance_from_its_Cl_to_H_ang": 2.89}}, "orbital_levels_from_the_vacuum_eV": {"about": "An empty level within 1.2 eV of the vacuum is left out.", "r²SCAN+rVV10": {"free_adsorbate": {"highest_filled": -8.11}}}, "runs_below": "They are those on the slab with its adsorbate, and any that ran out of memory. The references' had like inputs, and are left out with their warnings. The first steps were stopped after six on purpose, which the DFT code can call a failure.", "run_times": ["relaxations with a learned potential, and not DFT (128 atoms): 35 s on one shared H100.", "search for poses with the learned potential PET-MAD-S 1.6.0 and D3 (128 atoms): 1,193 s on 16 vCPUs (AMD EPYC).", "r²SCAN+rVV10 first steps from several poses in the DFT code, 3 runs (128 atoms): 499 to 2,562 s each on 8 vCPUs (AMD EPYC, Intel Xeon).", "r²SCAN+rVV10 relaxation (128 atoms): 154 s on 8 vCPUs (Intel Xeon).", "run in the DFT code that needed more memory, 2 runs: 398 to 1,127 s each on 8 vCPUs (AMD EPYC, Intel Xeon).", "r²SCAN+rVV10 single point (128 atoms): 686 s on 16 vCPUs (Intel Xeon).", "r²SCAN+rVV10 single point, 3 runs (128 atoms): 654 to 810 s each on 8 vCPUs (AMD EPYC, Intel Xeon).", "rev-vdW-DF2 relaxation (128 atoms): 588 s on 8 vCPUs (Intel Xeon).", "rev-vdW-DF2 single point (128 atoms): 144 s on 8 vCPUs (Intel Xeon).", "vdW-DF2 relaxation (128 atoms): 1,187 s on 8 vCPUs (Intel Xeon).", "vdW-DF2 single point (128 atoms): 149 s on 16 vCPUs (Intel Xeon)."]}